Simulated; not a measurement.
{"material": "amorphous SiO₂/largely crystalline HfO₂ with an oxide layer of 75% U and 25% Yb", "family": "dipole layers between amorphous silica and largely crystalline hafnia", "design": {"dopant": "U", "codopant": "Yb", "share": 25}, "added_cations_1e14_per_cm2": {"U": 5.44, "Yb": 1.81}, "method": "Learned potentials made this structure. NEP89 quenched the two films, and PET-MAD relaxed them, and then, with every mass set to 25 u, melted the middle of the stack at 5000 K, held it at 3200 K for 4.5 ps, cooled it to 1400 K in 9 ps and then to 100 K, and relaxed it. r²SCAN in VASP at 420 eV (PAW, Γ point, dipole correction) then relaxed it for up to 12 steps, towards 0.12 eV/Å. Atoms tagged 0 stayed where the potentials put them, and those tagged 2 moved as one body. A threshold shift is the vacuum step of a blank, which is the same stack with a layer of HfO₂, less this stack's. The learned potential is poor for open 4f shells, so it melted Lu in place of Yb, and only the DFT relaxation tells the two apart. There Yb is trivalent, with its 4f electrons held in the core, so their levels are left out of the gap. Our DFT code has no PAW file of Eu, Gd or Yb with 4f in the core, so VASP calculated these cells. The undoped ones are our DFT code's.", "check_against_measurements": "This method missed its check: for six elements, differences between mean shifts were 0.32 V off, where 0.25 was allowed and predicting no change gives 0.44. That supports a large change's direction, and not its size. The other quantities are unchecked. No measured shift was compared for U. No measured shift was compared for Yb.", "limits": "There is no silicon channel, gate metal or fixed charge, and the layer was put at the interface by hand. The potentials have no explicit long-range electrostatics. PET-MAD's energies favour large dipoles more than r²SCAN's do, so it probably exaggerates differences between layers. The slab's free faces can set its gap. The melt's height is fixed by an assumed volume for each oxide, which the added thickness mostly repeats.", "note": "This is one small glass. Its step scatters from glass to glass by 0.6 to 1.2 V, depending on the layer, so only the mean of many is a prediction. A state's shares are of its weight inside VASP's PAW spheres, and another division would give other shares.", "zero_of_the_shifts": "The blank only adds HfO₂ to HfO₂, which should shift nothing, yet its vacuum step lies 0.26 ± 0.05 V from that of the stack with no layer, for an unknown cause. So the zero of these shifts is unsure by about that much, and those from the blank were mostly more negative than the measured ones. This layer's mean shift is negative from the blank and positive from the stack with no layer, so the calculation doesn't show which way it moves a threshold.", "threshold_shift_of_all_cells_V": {"mean": -0.079, "standard_error": 0.065, "cells": 127, "mean_from_the_stack_with_no_layer": 0.186}, "r2SCAN": {"vacuum_step_hafnia_less_silica_eV": -1.432, "slab_gap_eV": 0.96, "highest_filled_state_shares": {"Si": 0.01, "O": 0.96, "Hf": 0.0, "U": 0.0, "Yb": 0.02}, "lowest_empty_state_shares": {"Si": 0.0, "O": 0.01, "Hf": 0.0, "U": 0.99, "Yb": 0.0}, "threshold_shift_V": -0.195, "largest_force_left_eV_per_angstrom": 0.172, "dopants": {"U": {"effective_coordination_number": 4.69, "oxygen_bond_angstrom": 2.027, "share_of_its_oxygens_on_Si": 0.3, "share_of_its_oxygens_on_Hf": 0.44}, "Yb": {"effective_coordination_number": 4.38, "oxygen_bond_angstrom": 2.154, "share_of_its_oxygens_on_Si": 0.67, "share_of_its_oxygens_on_Hf": 0.11}}, "Si_O_Si_bridges": 39, "oxygens_on_one_Si": 18, "O_O_bonds": 0}, "structure_from_the_learned_potentials": {"cell_angstrom": [10.5, 10.5, 30.0], "elements": "Si Si O O Si O O Si O Si Si Si O O O O Si Si O O O O Si O O O O O Si O Si O O O O O Si O Si O Si O O O O O O O O O Si O Si Si Si Si O Si O O O O O Si Si O O O O O O Si O O O O O O Hf O O O O O Hf O O Hf O Hf O O Hf O O O Hf Hf O Hf Hf O O Hf O O O O Hf Hf O Hf Hf Hf O O O O Hf O O O O O O O Hf O Hf Hf O O Hf O O O O Hf Hf Hf O Hf O O U O O O O O U O O O U O O O O O O O U O O O O O Yb U U O Yb", "tags": "10011110111001011101001010100101101010011100011111101000111000010011101011221221211222222111112112122221121222212121111222111111212221212121112211111111111111111111111111111", "positions_angstrom": [[3.71, 9.435, 10.752], [10.06, 7.42, 6.276], [2.42, 7.739, 7.414], [0.421, 5.682, 17.669], [7.235, 2.764, 16.231], [0.775, 3.378, 9.545], [6.598, 5.104, 10.483], [6.4, 3.985, 6.822], [5.084, 9.993, 10.12], [0.169, 5.764, 16.024], [8.055, 2.016, 11.314], [7.18, 6.887, 5.97], [9.618, 8.591, 7.328], [5.305, 3.913, 12.489], [2.889, 2.609, 8.338], [3.444, 8.138, 9.795], [1.022, 3.199, 11.18], [7.878, 4.514, 9.601], [6.654, 5.325, 5.88], [9.138, 5.494, 10.007], [2.307, 5.9, 5.618], [6.117, 7.909, 5.239], [5.118, 4.739, 11.056], [0.992, 3.598, 6.812], [4.396, 3.928, 9.885], [8.722, 7.001, 5.41], [9.211, 6.359, 12.552], [6.251, 1.048, 8.386], [8.091, 9.01, 7.692], [7.882, 6.26, 18.71], [3.432, 8.661, 8.264], [4.074, 5.961, 11.379], [7.527, 7.878, 21.177], [0.709, 1.144, 8.26], [6.697, 1.106, 10.987], [4.889, 4.062, 7.392], [3.58, 1.254, 15.481], [2.571, 5.163, 8.093], [4.986, 8.916, 5.864], [1.118, 6.264, 11.372], [1.475, 10.492, 9.194], [2.472, 10.481, 10.643], [0.806, 8.001, 5.372], [0.138, 6.085, 7.037], [6.625, 2.439, 6.241], [6.813, 5.201, 14.065], [10.3, 4.055, 11.841], [6.037, 7.637, 13.906], [0.129, 2.988, 18.031], [8.235, 2.998, 10.048], [2.524, 5.604, 11.959], [2.778, 10.134, 8.257], [10.042, 5.61, 11.423], [1.266, 2.675, 8.147], [3.678, 4.028, 8.458], [6.469, 0.862, 6.761], [2.364, 4.026, 11.648], [6.628, 3.712, 13.461], [9.122, 0.904, 11.547], [7.447, 4.266, 8.021], [7.717, 10.283, 6.705], [4.834, 8.659, 7.47], [3.55, 8.438, 5.177], [6.494, 0.119, 9.678], [1.484, 5.181, 6.867], [7.299, 7.582, 7.455], [2.208, 2.009, 15.225], [7.634, 9.539, 9.191], [3.993, 9.146, 12.308], [5.354, 0.035, 5.836], [10.018, 1.34, 14.198], [2.321, 7.546, 5.799], [8.836, 3.111, 16.264], [3.743, 8.021, 14.994], [3.493, 4.339, 24.772], [5.938, 7.833, 24.819], [7.608, 0.8, 21.1], [6.258, 6.081, 23.007], [7.375, 0.833, 23.287], [1.151, 9.696, 14.719], [3.537, 6.078, 22.811], [10.04, 0.733, 16.63], [4.402, 7.783, 20.963], [8.792, 9.581, 22.81], [7.375, 4.332, 23.293], [8.746, 7.833, 24.768], [3.492, 0.834, 24.762], [2.126, 7.83, 23.289], [5.933, 0.828, 24.812], [4.726, 4.159, 17.696], [3.51, 0.768, 19.004], [2.152, 9.01, 20.121], [9.224, 1.493, 18.317], [5.308, 9.435, 19.112], [8.739, 0.835, 24.764], [4.552, 2.147, 16.487], [1.096, 7.846, 19.079], [10.04, 6.081, 24.396], [5.465, 2.558, 18.898], [2.126, 4.332, 23.293], [4.791, 9.579, 24.391], [6.257, 2.583, 23.005], [1.012, 9.582, 23.009], [8.573, 6.172, 20.713], [5.93, 9.591, 16.694], [5.937, 4.328, 24.823], [9.443, 9.088, 13.368], [8.785, 2.586, 22.811], [4.789, 6.08, 24.399], [2.123, 0.833, 23.292], [3.536, 2.589, 22.812], [1.269, 4.416, 19.282], [7.378, 7.831, 23.293], [3.534, 2.429, 20.564], [1.007, 6.08, 23.002], [0.473, 8.846, 17.438], [0.745, 7.054, 15.298], [8.368, 8.508, 15.85], [6.611, 2.666, 20.622], [8.744, 4.339, 24.769], [3.539, 9.579, 22.806], [1.006, 2.582, 23.002], [8.123, 2.971, 19.128], [6.51, 2.754, 14.785], [2.122, 4.006, 21.083], [9.886, 0.283, 19.651], [8.82, 4.612, 17.914], [4.889, 3.983, 20.963], [10.038, 9.58, 24.398], [4.034, 5.92, 20.604], [0.688, 7.829, 24.819], [0.682, 0.833, 24.82], [4.788, 2.581, 24.398], [5.083, 1.145, 20.994], [0.686, 4.329, 24.819], [7.462, 4.483, 21.203], [3.495, 7.832, 24.761], [3.881, 9.778, 20.71], [10.037, 2.582, 24.396], [8.697, 9.583, 20.696], [9.952, 7.8, 20.296], [0.346, 2.481, 15.656], [6.262, 9.58, 22.999], [8.785, 6.083, 22.81], [5.761, 9.986, 13.156], [6.873, 9.082, 12.069], [3.367, 10.458, 16.455], [2.871, 5.941, 13.515], [2.721, 7.667, 17.532], [4.929, 5.74, 18.811], [4.715, 6.327, 14.518], [2.164, 6.198, 19.757], [1.128, 1.736, 11.722], [2.45, 0.871, 21.27], [2.018, 8.644, 16.075], [7.248, 0.11, 14.283], [7.904, 9.22, 18.713], [3.0, 3.554, 18.654], [0.647, 4.388, 15.347], [9.852, 4.896, 19.812], [4.172, 4.99, 15.854], [6.098, 6.847, 16.455], [5.128, 0.545, 17.922], [7.245, 1.361, 17.1], [6.749, 4.077, 17.096], [9.015, 5.797, 16.056], [4.435, 0.713, 14.175], [7.742, 2.98, 12.587], [8.207, 6.879, 14.224], [9.325, 10.106, 14.974], [6.889, 8.0, 17.666], [0.318, 9.642, 9.859], [0.298, 10.359, 11.84]]}, "structure_after_r2SCAN": {"cell_angstrom": [10.5, 10.5, 30.0], "elements": "Si Si O O Si O O Si O Si Si Si O O O O Si Si O O O O Si O O O O O Si O Si O O O O O Si O Si O Si O O O O O O O O O Si O Si Si Si Si O Si O O O O O Si Si O O O O O O Si O O O O O O Hf O O O O O Hf O O Hf O Hf O O Hf O O O Hf Hf O Hf Hf O O Hf O O O O Hf Hf O Hf Hf Hf O O O O Hf O O O O O O O Hf O Hf Hf O O Hf O O O O Hf Hf Hf O Hf O O U O O O O O U O O O U O O O O O O O U O O O O O Yb U U O Yb", "tags": "10011110111001011101001010100101101010011100011111101000111000010011101011221221211222222111112112122221121222212121111222111111212221212121112211111111111111111111111111111", "positions_angstrom": [[3.701, 9.492, 10.75], [10.06, 7.42, 6.276], [2.42, 7.739, 7.414], [0.235, 5.954, 17.512], [7.082, 2.971, 16.157], [0.766, 3.392, 9.533], [6.586, 5.157, 10.442], [6.4, 3.985, 6.822], [5.12, 10.056, 10.23], [0.028, 5.965, 15.863], [8.06, 2.108, 11.325], [7.18, 6.887, 5.97], [9.618, 8.591, 7.328], [5.25, 3.927, 12.403], [2.889, 2.609, 8.338], [3.467, 8.184, 9.809], [0.998, 3.268, 11.165], [7.876, 4.561, 9.574], [6.654, 5.325, 5.88], [9.123, 5.568, 9.929], [2.307, 5.9, 5.618], [6.117, 7.909, 5.239], [5.11, 4.79, 11.008], [0.992, 3.598, 6.812], [4.368, 3.954, 9.884], [8.722, 7.001, 5.41], [9.199, 6.48, 12.449], [6.251, 1.048, 8.386], [8.091, 9.01, 7.692], [7.664, 6.53, 18.49], [3.432, 8.661, 8.264], [4.079, 6.023, 11.367], [7.247, 8.114, 20.95], [0.709, 1.144, 8.26], [6.703, 1.189, 10.982], [4.889, 4.062, 7.392], [3.447, 1.478, 15.23], [2.571, 5.163, 8.093], [4.986, 8.916, 5.864], [1.101, 6.342, 11.236], [1.478, 10.512, 9.204], [2.494, 10.565, 10.627], [0.806, 8.001, 5.372], [0.138, 6.085, 7.037], [6.625, 2.439, 6.241], [6.686, 5.414, 13.861], [10.282, 4.158, 11.799], [5.944, 7.915, 13.847], [-0.025, 3.203, 17.911], [8.26, 3.059, 10.046], [2.484, 5.687, 11.855], [2.778, 10.134, 8.257], [10.024, 5.702, 11.333], [1.266, 2.675, 8.147], [3.678, 4.028, 8.458], [6.469, 0.862, 6.761], [2.344, 4.103, 11.613], [6.569, 3.859, 13.37], [9.101, 0.981, 11.592], [7.447, 4.266, 8.021], [7.717, 10.283, 6.705], [4.834, 8.659, 7.47], [3.55, 8.438, 5.177], [6.522, 0.154, 9.693], [1.484, 5.181, 6.867], [7.299, 7.582, 7.455], [2.028, 2.182, 15.066], [7.632, 9.549, 9.198], [3.97, 9.17, 12.31], [5.354, 0.035, 5.836], [9.837, 1.461, 14.21], [2.321, 7.546, 5.799], [8.683, 3.314, 16.187], [3.614, 8.115, 14.935], [3.174, 4.597, 24.542], [5.62, 8.091, 24.59], [7.328, 1.06, 20.85], [5.939, 6.339, 22.778], [7.056, 1.091, 23.058], [1.013, 9.894, 14.498], [3.218, 6.336, 22.581], [9.867, 0.949, 16.608], [4.144, 8.051, 20.76], [8.473, 9.839, 22.581], [7.057, 4.59, 23.064], [8.427, 8.092, 24.538], [3.173, 1.092, 24.533], [1.808, 8.088, 23.059], [5.615, 1.087, 24.582], [4.539, 4.432, 17.539], [3.229, 1.015, 18.77], [1.858, 9.232, 19.982], [9.036, 1.757, 18.264], [5.021, 9.676, 18.918], [8.421, 1.093, 24.534], [4.377, 2.37, 16.298], [0.839, 8.082, 18.905], [9.721, 6.339, 24.167], [5.24, 2.811, 18.69], [1.808, 4.59, 23.064], [4.473, 9.837, 24.161], [5.938, 2.841, 22.775], [0.693, 9.84, 22.78], [8.324, 6.431, 20.518], [5.739, 9.779, 16.535], [5.618, 4.586, 24.593], [9.248, 9.135, 13.467], [8.467, 2.844, 22.581], [4.47, 6.338, 24.169], [1.805, 1.091, 23.062], [3.218, 2.847, 22.583], [1.041, 4.682, 19.102], [7.059, 8.089, 23.063], [3.26, 2.694, 20.383], [0.689, 6.339, 22.772], [0.284, 9.076, 17.187], [0.64, 7.243, 15.136], [8.164, 8.677, 15.851], [6.367, 2.933, 20.417], [8.425, 4.597, 24.539], [3.221, 9.837, 22.577], [0.688, 2.84, 22.772], [7.922, 3.243, 18.98], [6.398, 2.955, 14.704], [1.823, 4.24, 20.884], [9.681, 0.501, 19.549], [8.608, 4.883, 17.74], [4.615, 4.236, 20.748], [9.72, 9.839, 24.168], [3.796, 6.198, 20.414], [0.37, 8.087, 24.589], [0.364, 1.091, 24.591], [4.47, 2.84, 24.168], [4.793, 1.393, 20.75], [0.368, 4.587, 24.589], [7.178, 4.759, 20.978], [3.177, 8.09, 24.532], [3.583, 10.032, 20.524], [9.719, 2.84, 24.166], [8.419, 9.823, 20.499], [9.682, 8.053, 20.095], [0.204, 2.676, 15.623], [5.944, 9.838, 22.77], [8.467, 6.341, 22.581], [5.727, 10.16, 13.013], [6.929, 9.21, 12.023], [3.25, 10.671, 16.216], [2.764, 6.104, 13.412], [2.529, 7.967, 17.446], [4.738, 6.029, 18.627], [4.618, 6.519, 14.319], [1.928, 6.468, 19.599], [1.104, 1.822, 11.757], [2.172, 1.128, 21.041], [1.878, 8.857, 15.906], [7.156, 0.299, 14.194], [7.634, 9.512, 18.539], [2.793, 3.87, 18.46], [0.534, 4.558, 15.272], [9.614, 5.18, 19.604], [4.078, 5.19, 15.678], [5.913, 7.032, 16.269], [4.873, 0.792, 17.75], [7.073, 1.563, 17.008], [6.577, 4.312, 16.967], [8.878, 5.982, 15.842], [4.334, 0.966, 13.952], [7.73, 3.115, 12.565], [8.126, 7.118, 14.047], [9.174, 10.26, 15.022], [6.612, 8.228, 17.532], [0.333, 9.684, 9.93], [0.294, 10.454, 11.913]]}, "run_times": ["melt and quench of 2 cells with the learned potential PET-MAD, 64 runs (173 atoms): 2,969 to 5,810 s each on 4 vCPUs (AMD EPYC, Intel Xeon).", "r²SCAN relaxation in VASP, 127 runs (173 atoms): 1,730 to 6,597 s each on 16 vCPUs (AMD EPYC, Intel Xeon).", "HSE06 single point in VASP, 4 runs (173 atoms): 1,782 to 3,195 s each on 16 vCPUs (AMD EPYC, Intel Xeon).", "r²SCAN relaxation in VASP, with no result as it passed its time limit: 24,004 s on 16 vCPUs (Intel Xeon)."]}